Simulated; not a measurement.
{"formula": "Y5ScN6", "space_group": "C2/m", "property": "point defect", "of": {"defect": "interstitial Y"}, "method": {"name": "HSE06 supercell at one k-point, with the atoms held where r²SCAN left them after a search in PBEsol, and corrected for its size", "program": "VASP 6.6.1, with our DFT code for the band gap and the permittivities, and pydefect 0.10.1 for the correction"}, "notes": ["Charges from +3 to +1 were calculated, in a supercell of 60 atoms whose images lie 9.7 Å apart. There, at one mean-value k-point, away from Γ, VASP relaxed six defect structures with PBEsol, and then, with r²SCAN, the best at each charge that the defect held. A relaxation stops, often at its first step in the second functional, once it is predicted to gain under 4 meV more in the first or 8 meV in the second, and that gain is counted. One that runs out of steps may have up to 50 meV left. The size correction (after Kumagai and Oba) uses a static permittivity of 94 to 135 by axis.", "Only its likeliest places were calculated, so a lower one may have been missed. Only the nearest neighbours are listed, so longer bonds may be left out.", "A shallow level's depth isn't the hybrid's own, since the model takes its mass and permittivity from the study in r²SCAN."], "caution": "Some of these results are doubtful; see the notes after them.", "structure": {"cell": {"a": 5.923, "b": 10.26, "c": 5.92, "beta": 109.47}, "sites": [["Y", "2a", 0, 0, 0], ["Y", "4g", 0, 0.335, 0], ["Y", "4h", 0, 0.1669, 0.5], ["Sc", "2d", 0, 0.5, 0.5], ["N", "4i", 0.2568, 0, 0.7452], ["N", "8j", 0.2443, 0.3375, 0.7455]], "relaxed_in": "r²SCAN", "starting_structure": "a calculated one from the Alexandria database"}, "values": {"host_band_gap_eV": 1.07, "stable_charges": [3, 2, 1, 0], "further_charges_may_be_stable": true, "transition_levels": [{"charges": "+3/+2", "above_valence_band_eV": 1.07, "below_conduction_band_eV": 0.0, "kind": "shallow donor"}, {"charges": "+2/+1", "above_valence_band_eV": 1.07, "below_conduction_band_eV": 0.0, "kind": "shallow donor"}, {"charges": "+1/0", "above_valence_band_eV": 1.07, "below_conduction_band_eV": 0.0, "kind": "shallow donor"}]}, "ground_state": {"method": "r²SCAN", "program": "our DFT code", "energy_above_hull_meV_per_atom": 35, "magnetic_order": "none"}, "notes_on_the_results": {"notes": ["VASP then ran HSE06 on two of the defect's structures and on the perfect cell, with the atoms held. Those are the states that were stable in r²SCAN or might become so, and the hybrid hasn't tested any other charge. The valence-band top is the perfect cell's highest level, moved by r²SCAN's step from its k-point to the true top, and the gap of 1.1 eV is HSE06's by our DFT code.", "As the Fermi level rises through the gap, the defect's charge goes from +3 to +2, then +1, then 0. (+3/+2) is shallow: no deeper state of its electron was found, and a hydrogen-like model with a calculated band mass of 0.23 free-electron masses binds it by under 0.01 eV. (+2/+1) is shallow: no deeper state of its electron was found, and a hydrogen-like model with a calculated band mass of 0.23 free-electron masses binds it by under 0.01 eV. (+1/0) is shallow: no supercell had that charge, and a hydrogen-like model with a calculated band mass of 0.23 free-electron masses binds it by under 0.01 eV. No negative state was found to be stable in the gap.", "Counting from the valence-band top, the study from r²SCAN's energies, in the same gap, has (+3/+2) shallow, under 0.01 eV from the conduction-band bottom by a hydrogen-like model; (+2/+1) shallow, under 0.01 eV from the conduction-band bottom by a hydrogen-like model; (+1/0) shallow, under 0.01 eV from the conduction-band bottom by a hydrogen-like model.", "At a charge of +3, it has 4 N at 2.12 to 2.21 Å and 1 Sc at 2.54 Å.", "In HSE06 some of the charge is in a band at a charge of +2, so that state is left out.", "No run was made at a charge of 0, so a deeper state there isn't ruled out. No run was made at a negative charge, since the search stops where PBEsol shows no level of the defect's own for more electrons, so such a state isn't ruled out.", "These further numbers aren't settled. A state at a charge of +2 isn't counted, since some of the charge is in a band. If it is counted, then by HSE06's own states, at +3 and +2, (+3/+2) lies 0.27 eV inside the conduction band. The energy of so spread an electron depends on the cell. At its one k-point, the perfect crystal's lowest empty level lies 0.65 eV above the conduction-band bottom, and the electron gains up to 0.15 eV by exchange with itself.", "The remaining notes are on the crystal's structure and ground state.", "At its size, the gap in r²SCAN is typically 20 to 40% too narrow, by our tests, and can be under half the real one."], "on_the_method": {"known_error": "This sort of defect wasn't checked systematically, but donors' levels deeper than 0.1 eV were 0.3 eV from measured ones on average, and anion vacancies' 0.5 eV."}}, "run_times": {"this_property": ["Our DFT code, r²SCAN single point (12 atoms, 4×4×4 k-mesh): 7 s on 4 vCPUs (AMD EPYC).", "Our DFT code, HSE06 single point with band energies (12 atoms, 100 k-points, bands at 5 k-points): 63 s on 16 vCPUs (AMD EPYC).", "Our DFT code, r²SCAN single point with band energies (12 atoms, 5×5×5 k-mesh, bands at 4 k-points): 13 s on 4 vCPUs (AMD EPYC).", "Our DFT code, r²SCAN DFPT Γ-point phonons, permittivity and Born charges with their ground state (12 atoms, 135 k-points, 525-point k-mesh for the density and further k-points of its own for the field's response): 1.7 min on 16 vCPUs (AMD EPYC).", "pydefect, finite-size charge corrections, 9 runs: 2 s each on 4 vCPUs (Intel Xeon), summing to 18 s.", "Its runs, timed or not, include those on the perfect crystal, and the semilocal search for the defect's structures."]}}